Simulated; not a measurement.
{"formula": "BaMgF4", "space_group": "Cmcm", "property": "electronic permittivity and Born charges", "method": {"name": "HSE06 perturbation theory, with the ions held, on the structure from r²SCAN", "program": "dft", "known_error": "In our tests of HSE06 on 19 crystals without moments, the electronic permittivity was typically 2% from the measured one, and at worst 35% too low."}, "notes": ["The indices and the reflectance, at normal incidence, hold well below the gap and above the vibrations, and the polarisability is by Clausius and Mossotti's relation. A single permittivity is a mean over directions, and the single index and the reflectance follow from the mean electronic permittivity. The principal indices are listed lowest first, and the birefringence is their spread.", "Tensors have x along a and y in the plane of a and b, and a Born tensor is that of the atom at its site's listed position, with a row for each direction of the field. An element's sites are numbered in the structure's order.", "The remaining notes are on the crystal's structure and ground state.", "A real form can lie above another if it is made at high pressure or temperature. DFT can also misrank two forms, as r²SCAN puts rutile above anatase, and hcp Co above bcc.", "The gap of a halide in r²SCAN is typically 25 to 35% too narrow, by our tests."], "caution": "Some of these results are doubtful; see the notes after them.", "values": {"electronic_permittivity": 2.2, "refractive_index": 1.48, "principal_refractive_indices": [1.468, 1.491, 1.494], "birefringence": 0.025, "reflectance_below_the_gap": 0.038, "electronic_polarisability_Å3_per_formula_unit": 5.82, "electronic_permittivity_tensor": [[2.23, 0, 0], [0, 2.16, 0], [0, 0, 2.22]], "born_charges_e": [{"site": "Ba", "mean": 2.63, "tensor": [[2.79, 0, 0], [0, 2.43, 0], [0, 0, 2.69]]}, {"site": "Mg", "mean": 2.01, "tensor": [[2.02, 0, 0], [0, 1.95, 0], [0, 0, 2.06]]}, {"site": "F1", "mean": -1.11, "tensor": [[-0.97, 0, 0], [0, -1.2, -0.09], [0, -0.1, -1.14]]}, {"site": "F2", "mean": -1.14, "tensor": [[-1.29, 0, 0], [0, -0.95, 0], [0, 0, -1.19]]}, {"site": "F3", "mean": -1.2, "tensor": [[-1.27, 0, 0], [0, -1.11, -0.11], [0, -0.14, -1.21]]}]}, "measured": ["Measured on BaMgF4 (Cmc21): refractive index 1.4674 (single crystal, greatest principal value).", "Measured on MgBaF4 (Cmc21): refractive index 1.4657 (at 589 nm, middle principal value)."], "structure": {"cell": {"a": 4.153, "b": 14.263, "c": 5.751}, "sites": [["Ba", "4c", 0, 0.3563, 0.25], ["Mg", "4c", 0, 0.0914, 0.25], ["F", "4a", 0, 0, 0], ["F", "4c", 0, 0.5843, 0.25], ["F", "8f", 0, 0.1869, 0.0114]], "relaxed_in": "r²SCAN", "starting_structure": "a calculated one from the Materials Project"}, "ground_state": {"method": "r²SCAN", "program": "dft", "energy_above_hull_meV_per_atom": 12, "magnetic_order": "none"}, "notes_on_the_results": {"notes": ["The structure's stability wasn't tested in HSE06. In r²SCAN a vibration at Γ is imaginary, at 72i cm⁻¹.", "The remaining notes are on the crystal's structure and ground state.", "Another structure of this formula, a measured one (COD 2104451) in space group Cmc2_1, lies 8 meV per atom below the crystal."]}, "run_times": {"this_property": ["HSE06 single point (12 atoms, 20 k-points): 6 s on 16 vCPUs (AMD EPYC).", "HSE06 DFPT permittivity and Born charges with their ground state (12 atoms, 20 k-points, further k-points of its own for the field's response): 29 s on 16 vCPUs (Intel Xeon).", "Together these used 9.3 vCPU-minutes."]}}